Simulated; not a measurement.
{"formula": "MnNbTe5", "space_group": "Cmcm", "property": "relaxed structure and formation energy", "method": {"name": "r²SCAN+rVV10", "program": "dft", "known_error": "On layered crystals in our tests, it missed measured formation enthalpies by 0.08 eV per atom and volumes by 1.9% on average. Its competing phases and elements may have used any of our builds. Put on one zero, their energies agreed within 0.13 meV per atom in nine of ten, but about one magnetic run in fifty ended in another state."}, "notes": ["The values with spin–orbit coupling rest on a further run, with no atom moved and the spins started along c. All the others leave it out.", "The hull is built from a list of measured and predicted phases of these elements, in the same method. Most of those were relaxed by a learned potential and then loosely by DFT, which in a few left the potential's cell as it was.", "In our tests the cohesive energies of 22 transition metals missed by 0.4 eV per atom on average, and a compound carries its elements' errors in proportion.", "The states at the Fermi level are averaged over about 0.1 eV.", "A label such as Te1 counts that element's sites, in the structure's order.", "The formation energy is relative to antiferromagnetic δ-Mn (lower in r²SCAN+rVV10 than its usual form), bcc Nb and trigonal Te.", "A non-collinear magnetic order, of which none was calculated, may be lower.", "r²SCAN+rVV10 can give a metal moments that are too large, or that the real one lacks, and can choose the wrong order."], "values": {"formation_energy_eV_per_atom": -0.407, "energy_above_hull_meV_per_atom": 30, "cohesive_energy_eV_per_atom": 3.66, "band_gap_eV": 0.0, "states_at_fermi_level_per_eV_per_atom": 0.22, "unenhanced_sommerfeld_coefficient_mJ_per_K2_per_mol_of_atoms": 0.52, "density_g_per_cm3": 6.68, "volume_Å3_per_atom": 27.91, "magnetic_order": "antiferromagnetic", "kind_of_order_is_decided_in_this_method": true, "net_moment_μB_per_formula_unit": 0.0, "formation_energy_with_spin_orbit_eV_per_atom": -0.405, "band_gap_with_spin_orbit_eV": 0.0, "states_at_fermi_level_with_spin_orbit_per_eV_per_atom": 0.24, "dimensions_of_bonding": 2, "is_polar": false, "nearest_neighbours_Å": {"Mn–Te": 2.67, "Nb–Te": 2.83}, "neighbours": {"Mn": "6 Te (2 at 2.67 and 4 at 2.71 Å) [MnTe₆ octahedron, angles 85 to 95°]", "Nb": "8 Te (2 at 2.83, 4 at 2.88 and 2 at 3.00 Å)", "Te1": "2 Nb at 2.83 Å (82° apart) and 4 Te at 3.32 Å", "Te2": "1 Mn at 2.67 Å, 2 Nb at 2.88 Å and 1 Te at 3.17 Å", "Te3": "2 Mn at 2.71 Å (86° apart), 1 Nb at 3.00 Å and 2 Te at 3.32 Å"}, "shortest_distances_of_other_pairs_Å": {"Mn–Mn": 3.71, "Nb–Nb": 3.71}, "lowest_mixture_of_other_formulas": [{"formula": "NbTe4", "space_group": "P4/ncc", "share_of_atoms": 0.714, "formation_energy_eV_per_atom": -0.385, "structure_is_from": "the Materials Project"}, {"formula": "MnTe", "space_group": "P4/nmm", "share_of_atoms": 0.286, "formation_energy_eV_per_atom": -0.568, "structure_is_from": "our own calculations"}], "energy_above_that_mixture_meV_per_atom": 30}, "structure": {"cell": {"a": 3.707, "b": 13.635, "c": 15.464}, "sites": [["Mn", "4a", 0, 0, 0], ["Nb", "4c", 0, 0.4883, 0.25], ["Te", "4c", 0, 0.8317, 0.25], ["Te", "8f", 0, 0.1013, 0.1476], ["Te", "8f", 0, 0.386, 0.0785]], "relaxed_in": "r²SCAN+rVV10", "before_relaxation": {"source": "a guess, made by putting other elements into another crystal's structure, and relaxing or resizing it with learned potentials", "space_group": "Cmcm", "cell": {"a": 3.751, "b": 14.04, "c": 15.577}, "sites": [["Mn", "4a", 0, 0, 0], ["Nb", "4c", 0, 0.4969, 0.25], ["Te", "4c", 0, 0.8441, 0.25], ["Te", "8f", 0, 0.1037, 0.1463], ["Te", "8f", 0, 0.3923, 0.0802]]}}, "notes_on_the_results": {"notes": ["DFT reaches this structure both by itself and after a learned potential has taken the relaxation's first steps. No distortion of lower symmetry was looked for, except any that an order of spins or orbitals brings, so the crystal may be unstable against one.", "Through its 6 Te, Mn shares edges with 2 Mn and 4 Nb. Through its 8 Te, Nb shares faces with 2 Nb, and edges with 4 Mn.", "The strongest bonds, judged by their lengths, form layers, and the shortest contact between those is Te–Te at 3.98 Å.", "Another structure of this formula, one built by analogy with a form of CrNbSe₅, in space group P2_1/m, lies 17 meV per atom below the crystal. That structure has a formation energy of −0.425 eV per atom and 27.9 Å³ per atom, and is listed with 14 atoms in its primitive cell. On its own mesh of k-points, that structure's gap is zero in r²SCAN+rVV10 (a full calculation may find another magnetic order, and a gap that differs by about 1 eV).", "The MnTe in the mixture lies 12 meV per atom below its usual form, which is in space group P6_3/mmc (COD 1537607).", "Its electrons could fill whole bands, but these overlap the next by at least 1.38 eV."]}, "run_times": {"relaxation_and_ground_state": ["The learned potential PET-OMat, first guess at the structure, which DFT may not use (14 atoms): 5 s on 4 vCPUs (AMD EPYC).", "r²SCAN+rVV10 single point, 2 runs (14 atoms, spin-polarised): 37 s (24 k-points) and 38 s (40 k-points) on 4 vCPUs (Intel Xeon).", "r²SCAN+rVV10 single point, 12 runs (spin-polarised, light settings): from 14 s (14 atoms, 160 k-points) to 1.9 min (28 atoms, 80 k-points) on 16 vCPUs, summing to 10 min.", "r²SCAN+rVV10 relaxation, 5 runs (spin-polarised): from 24 s (14 atoms, 48 k-points, 6 steps) to 2.0 min (14 atoms, 324 k-points, 6 steps) on 16 vCPUs (Intel Xeon), summing to 6.3 min.", "r²SCAN+rVV10 single point with band energies (28 atoms, 126 k-points, bands at 84 k-points, spin-polarised): 2.2 min on 16 vCPUs (AMD EPYC).", "r²SCAN+rVV10 single point with density of states (28 atoms, 32 k-points, 256-point k-mesh for the density of states, spin-polarised): 90 s on 16 vCPUs (Intel Xeon).", "r²SCAN+rVV10+SOC single point with density of states (28 atoms, 32 k-points, 256-point k-mesh for the density of states): 4.3 min on 16 vCPUs (Intel Xeon).", "Together these used 6.7 vCPU-hours."]}}